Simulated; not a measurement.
{"formula": "FeAl2", "space_group": "Cmcm", "property": "plasma frequency and Fermi velocity", "method": {"name": "r²SCAN", "program": "The DFT code and BoltzTraP2 26.3.1", "known_error": "In our tests on 28 metals, its plasma frequencies missed the measured ones by 13% in the median and were mostly too high, most of all in the magnets Fe and FeSn, at 1.7 and 2.6 times the measured."}, "notes": ["BoltzTraP2 interpolated the bands from 440 irreducible k-points. The sums over the Fermi surface are at 300 K, without spin–orbit coupling. The plasma frequency is Drude's, unscreened. All electrons are taken to have one mean free path λ, which isn't calculated. Correlations that make electrons heavier are left out.", "These are the figures of the magnetic order that is given, and can change much with that order.", "The remaining notes are on the crystal's structure and ground state.", "r²SCAN puts the magnetic metals Cr, Fe and Co too low in energy beside many of their compounds, so one that has been made can seem unstable, most of all where that element is among its competing phases.", "r²SCAN can give a metal moments that are too large, or that the real one lacks, and can choose the wrong order."], "structure": {"cell": {"a": 3.44, "b": 12.038, "c": 3.838}, "sites": [["Fe", "4c", 0, 0.0948, 0.25], ["Al", "4c", 0, 0.4281, 0.25], ["Al", "4c", 0, 0.7474, 0.25]], "relaxed_in": "r²SCAN", "starting_structure": "a calculated one from the Alexandria database"}, "values": {"plasma_frequency_eV": 4.46, "rms_fermi_velocity_1e5_m_per_s": 6.68, "resistivity_times_mean_free_path_1e-16_ohm_m2": 18.2, "lowest_plasma_frequency_eV": 3.65, "highest_plasma_frequency_eV": 4.93, "resistivity_times_mean_free_path_along_best_axis_1e-16_ohm_m2": 13.8, "resistivity_times_mean_free_path_along_worst_axis_1e-16_ohm_m2": 26.8, "spin_polarisation_of_current_percent": 53}, "ground_state": {"method": "r²SCAN", "program": "dft", "energy_above_hull_meV_per_atom": 57, "magnetic_order": "ferromagnetic"}, "notes_on_the_results": {"notes": ["The plasma frequency is 4.93 eV along c, 4.68 along a and 3.65 along b, with a root mean square of 4.46.", "The resistivity times λ is 13.8 × 10⁻¹⁶ Ω m² along c, 18.2 along a and 26.8 along b, with a harmonic mean of 18.2.", "The mean plasma frequency is 3.89 eV for the majority spin and 2.16 eV for the minority spin, which add in squares. In these sums the two spins have 0.09 and 0.13 states per eV and atom, with root-mean-square velocities of 9.03 and 4.26 × 10⁵ m/s. With one relaxation time, the current's spin polarisation is 53%, in favour of the majority spin.", "The remaining notes are on the crystal's structure and ground state.", "The crystal lies 57 meV per atom above another structure of this formula, one built by analogy with a form of RuAl₂, in space group I4/mmm."]}, "run_times": {"this_property": ["r²SCAN single point with band energies, 3 runs (6 atoms, 1,120 k-points, spin-polarised): from 10 s (bands at 168 k-points) to 13 s (bands at 440 k-points) on 16 vCPUs (AMD EPYC), summing to 35 s.", "BoltzTraP2, band interpolation and Boltzmann transport, 2 runs (6 atoms, 8 bands): 14 s (168 irreducible k-points) and 17 s (440 irreducible k-points) on 4 vCPUs (AMD EPYC).", "Together these used 11 vCPU-minutes."]}}